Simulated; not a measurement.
{"material": "amorphous SiO₂/largely crystalline HfO₂ with an oxide layer of 75% Zr and 25% Pm", "family": "dipole layers between amorphous silica and largely crystalline hafnia", "design": {"dopant": "Zr", "codopant": "Pm", "share": 25}, "added_cations_1e14_per_cm2": {"Pm": 1.81, "Zr": 5.44}, "method": "Learned potentials made this structure. NEP89 quenched the two films, and PET-MAD relaxed them, and then, with every mass set to 25 u, melted the middle of the stack at 5000 K, held it at 3200 K for 4.5 ps, cooled it to 1400 K in 9 ps and then to 100 K, and relaxed it. r²SCAN in our DFT code at 500 eV (PAW, Γ point, dipole correction) then relaxed it for up to 12 steps, towards 0.12 eV/Å. Atoms tagged 0 stayed where the potentials put them, and those tagged 2 moved as one body. The undoped stacks' and crystalline oxides' values were calculated beforehand in our DFT code, with the same PAW files. A threshold shift is the vacuum step of a blank, which is the same stack with a layer of HfO₂, less this stack's. The learned potential is poor for open 4f shells, so it melted La in place of Pm, and only the DFT relaxation tells the two apart. There Pm is trivalent, with its 4f electrons held in the core, so their levels are left out of the gap.", "check_against_measurements": "This method missed its check: for six elements, differences between mean shifts were 0.32 V off, where 0.25 was allowed and predicting no change gives 0.44. That supports a large change's direction, and not its size. The other quantities are unchecked. No measured shift was compared for Pm. No measured shift was compared for Zr.", "limits": "There is no silicon channel, gate metal or fixed charge, and the layer was put at the interface by hand. The potentials have no explicit long-range electrostatics. PET-MAD's energies favour large dipoles more than r²SCAN's do, so it probably exaggerates differences between layers. The slab's free faces can set its gap. The melt's height is fixed by an assumed volume for each oxide, which the added thickness mostly repeats.", "note": "This is one small glass. Its step scatters from glass to glass by 0.6 to 1.2 V, depending on the layer, so only the mean of many is a prediction. A state's shares are as our DFT code divides it among the atoms, and another division would give other shares.", "caution": "Some of these results are doubtful; see the notes after them.", "zero_of_the_shifts": "The blank only adds HfO₂ to HfO₂, which should shift nothing, yet its vacuum step lies 0.26 ± 0.05 V from that of the stack with no layer, for an unknown cause. So the zero of these shifts is unsure by about that much, and those from the blank were mostly more negative than the measured ones. This layer's mean shift is negative from the blank and positive from the stack with no layer, so the calculation doesn't show which way it moves a threshold.", "threshold_shift_of_all_cells_V": {"mean": -0.224, "standard_error": 0.069, "cells": 126, "mean_from_the_stack_with_no_layer": 0.037}, "r2SCAN": {"vacuum_step_hafnia_less_silica_eV": 0.088, "slab_gap_eV": 3.876, "highest_filled_state_shares": {"Si": 0.0, "O": 0.94, "Hf": 0.04, "Zr": 0.02, "Pm": 0.0}, "lowest_empty_state_shares": {"Si": 0.17, "O": 0.62, "Hf": 0.01, "Zr": 0.02, "Pm": 0.19}, "threshold_shift_V": -2.23, "largest_force_left_eV_per_angstrom": 0.096, "dopants": {"Pm": {"effective_coordination_number": 4.74, "oxygen_bond_angstrom": 2.328, "share_of_its_oxygens_on_Si": 0.64, "share_of_its_oxygens_on_Hf": 0.36}, "Zr": {"effective_coordination_number": 5.71, "oxygen_bond_angstrom": 2.124, "share_of_its_oxygens_on_Si": 0.25, "share_of_its_oxygens_on_Hf": 0.75}}, "Si_O_Si_bridges": 42, "oxygens_on_one_Si": 12, "O_O_bonds": 0}, "structure_from_the_learned_potentials": {"cell_angstrom": [10.5, 10.5, 29.0], "elements": "Si Si O O O Si O Si Si O O Si O O Si O O O O O O Si O O Si Si Si Si O O O Si O O O O Si O Si O O O O O Si O O O Si O O Si O Si O O Si O O O Si O Si O O O O O Si O Si O Hf O Hf O O O O O O O O O Hf Hf Hf Hf O O O O O O O Hf Hf Hf O O O O O Hf Hf O O O O Hf O Hf O O O Hf O Hf Hf O Hf O O Hf O O O O Hf Hf Hf O Hf O O O O O Hf O Hf O O O O O O O Zr Zr Pm O O O O O O O O Zr O Zr Zr O O Pm Zr", "tags": "11010011101110000100101101000010011000100000001101111100010111110011101111111111112121212122211211222122222122221212212212121221212111212111122211111111111111111111111", "positions_angstrom": [[8.619, 6.644, 12.05], [5.659, 7.48, 9.341], [6.332, 1.3, 5.071], [3.422, 1.512, 14.878], [5.314, 8.679, 8.279], [4.929, 1.329, 5.925], [7.414, 1.32, 13.355], [8.863, 4.005, 10.378], [1.978, 9.974, 12.765], [9.841, 3.925, 6.798], [8.315, 5.355, 11.098], [9.476, 9.575, 15.239], [4.225, 3.74, 14.156], [1.359, 10.039, 5.318], [8.41, 9.022, 7.266], [3.289, 8.158, 5.498], [5.456, 6.79, 6.295], [10.483, 4.138, 10.8], [3.045, 9.826, 7.511], [9.927, 9.384, 6.836], [4.434, 6.514, 9.919], [8.284, 3.799, 7.26], [2.551, 2.634, 10.314], [1.185, 0.43, 13.793], [10.483, 0.13, 5.963], [0.696, 7.609, 13.552], [7.74, 1.018, 5.846], [6.879, 6.454, 6.989], [4.402, 2.863, 6.005], [0.426, 1.409, 6.833], [2.097, 0.214, 11.317], [3.821, 6.833, 6.277], [3.861, 0.31, 5.235], [8.875, 3.212, 13.996], [8.243, 6.592, 15.312], [8.003, 7.577, 6.66], [0.567, 2.962, 7.225], [3.082, 6.84, 7.756], [1.35, 3.693, 10.024], [7.867, 2.301, 6.832], [8.279, 9.181, 8.858], [9.19, 0.723, 5.092], [6.716, 6.516, 8.608], [3.444, 5.372, 5.651], [4.472, 10.071, 8.284], [1.948, 3.514, 6.65], [1.568, 3.113, 15.984], [4.143, 0.347, 9.748], [2.856, 9.693, 5.881], [7.225, 6.855, 12.849], [8.392, 2.72, 11.252], [3.346, 5.742, 8.92], [6.39, 8.209, 10.552], [7.354, 10.249, 13.02], [8.104, 3.951, 8.852], [0.556, 2.949, 8.843], [3.469, 4.04, 6.6], [1.144, 8.627, 12.385], [7.447, 10.14, 6.628], [8.36, 9.384, 14.02], [7.852, 2.82, 12.799], [3.399, 9.637, 13.442], [3.255, 2.573, 13.516], [5.871, 6.745, 16.524], [3.98, 4.497, 8.106], [5.157, 0.792, 7.459], [2.12, 5.145, 9.779], [7.774, 10.128, 11.451], [3.239, 1.232, 10.84], [7.414, 4.981, 6.564], [7.89, 8.888, 10.413], [8.952, 7.852, 11.013], [7.506, 6.088, 19.941], [2.269, 0.014, 19.66], [7.745, 1.139, 19.66], [9.085, 3.99, 16.474], [9.688, 0.036, 19.497], [8.151, 1.999, 17.878], [1.661, 10.444, 17.05], [7.728, 7.224, 18.231], [5.846, 7.747, 20.124], [9.334, 2.473, 20.263], [2.389, 9.469, 23.92], [0.649, 8.062, 18.367], [2.387, 2.785, 22.394], [4.703, 2.967, 16.085], [5.886, 8.034, 22.4], [9.193, 8.823, 18.576], [4.137, 6.631, 21.914], [5.906, 1.904, 20.031], [9.388, 9.465, 23.925], [7.637, 9.153, 22.107], [2.386, 1.409, 23.867], [9.377, 7.741, 20.291], [4.905, 6.814, 14.251], [4.139, 0.12, 23.492], [2.535, 9.033, 18.281], [9.454, 3.798, 18.618], [2.387, 6.66, 23.87], [0.637, 9.152, 22.104], [0.64, 6.632, 21.913], [6.111, 9.193, 16.074], [0.637, 3.903, 22.102], [5.887, 2.786, 22.395], [7.638, 0.118, 23.493], [2.385, 4.218, 23.921], [7.636, 6.633, 21.914], [3.753, 2.344, 17.83], [4.136, 1.382, 21.911], [7.638, 5.369, 23.493], [0.64, 1.381, 21.909], [9.388, 2.785, 22.394], [0.351, 5.189, 18.175], [5.889, 4.214, 23.924], [4.096, 4.735, 16.943], [4.137, 5.369, 23.495], [7.639, 1.381, 21.91], [6.717, 7.716, 14.755], [0.638, 5.368, 23.492], [9.388, 6.656, 23.867], [0.748, 1.319, 19.826], [4.138, 3.903, 22.106], [2.421, 7.771, 20.247], [9.388, 8.035, 22.398], [1.946, 5.731, 16.376], [4.14, 9.155, 22.103], [9.387, 1.405, 23.863], [2.465, 5.245, 19.536], [2.388, 8.036, 22.397], [4.005, 1.325, 19.567], [0.638, 0.12, 23.49], [9.414, 5.222, 20.159], [4.144, 6.317, 19.901], [0.655, 2.592, 18.307], [5.887, 9.463, 23.929], [7.296, 9.826, 18.888], [9.388, 4.216, 23.922], [2.452, 2.491, 20.304], [7.467, 5.469, 16.726], [8.916, 9.067, 16.624], [0.648, 6.484, 19.757], [5.888, 1.403, 23.862], [7.638, 3.903, 22.104], [5.885, 6.654, 23.87], [6.537, 3.86, 15.907], [9.65, 0.72, 15.477], [9.956, 6.597, 13.002], [7.586, 4.607, 18.526], [2.163, 4.174, 17.747], [1.239, 1.177, 15.652], [5.186, 5.379, 12.566], [1.823, 6.576, 13.998], [3.954, 7.381, 18.125], [0.164, 8.564, 14.78], [4.471, 10.01, 18.547], [5.976, 1.382, 15.792], [1.828, 3.205, 13.233], [3.978, 1.817, 12.212], [3.462, 8.748, 16.116], [3.671, 6.641, 15.987], [5.985, 9.546, 13.504], [4.563, 10.118, 15.011], [7.949, 2.293, 15.867], [5.708, 5.175, 20.118], [6.588, 3.794, 12.756], [0.452, 4.65, 14.628], [5.868, 8.535, 18.073]]}, "structure_after_r2SCAN": {"cell_angstrom": [10.5, 10.5, 29.0], "elements": "Si Si O O O Si O Si Si O O Si O O Si O O O O O O Si O O Si Si Si Si O O O Si O O O O Si O Si O O O O O Si O O O Si O O Si O Si O O Si O O O Si O Si O O O O O Si O Si O Hf O Hf O O O O O O O O O Hf Hf Hf Hf O O O O O O O Hf Hf Hf O O O O O Hf Hf O O O O Hf O Hf O O O Hf O Hf Hf O Hf O O Hf O O O O Hf Hf Hf O Hf O O O O O Hf O Hf O O O O O O O Zr Zr Pm O O O O O O O O Zr O Zr Zr O O Pm Zr", "tags": "11010011101110000100101101000010011000100000001101111100010111110011101111111111112121212122211211222122222122221212212212121221212111212111122211111111111111111111111", "positions_angstrom": [[8.572, 6.514, 11.966], [5.65, 7.475, 9.343], [6.332, 1.3, 5.071], [3.334, 1.373, 14.719], [5.314, 8.679, 8.279], [4.929, 1.329, 5.925], [7.468, 1.181, 13.346], [8.894, 3.902, 10.347], [1.907, 9.838, 12.635], [9.841, 3.925, 6.798], [8.29, 5.223, 11.038], [9.407, 9.306, 15.092], [4.198, 3.618, 14.012], [1.359, 10.039, 5.318], [8.41, 9.022, 7.266], [3.289, 8.158, 5.498], [5.456, 6.79, 6.295], [10.494, 4.085, 10.816], [3.045, 9.826, 7.511], [9.927, 9.384, 6.836], [4.446, 6.476, 9.916], [8.284, 3.799, 7.26], [2.566, 2.559, 10.233], [1.101, 0.299, 13.642], [10.483, 0.13, 5.963], [0.674, 7.423, 13.404], [7.74, 1.018, 5.846], [6.879, 6.454, 6.989], [4.402, 2.863, 6.005], [0.426, 1.409, 6.833], [2.05, 0.107, 11.194], [3.821, 6.833, 6.277], [3.861, 0.31, 5.235], [8.956, 3.075, 13.803], [8.176, 6.311, 15.086], [8.003, 7.577, 6.66], [0.567, 2.962, 7.225], [3.082, 6.84, 7.756], [1.364, 3.641, 10.054], [7.867, 2.301, 6.832], [8.279, 9.181, 8.858], [9.19, 0.723, 5.092], [6.716, 6.516, 8.608], [3.444, 5.372, 5.651], [4.472, 10.071, 8.284], [1.948, 3.514, 6.65], [1.44, 2.891, 15.725], [4.163, 0.297, 9.734], [2.856, 9.693, 5.881], [7.132, 6.691, 12.684], [8.447, 2.554, 11.126], [3.335, 5.734, 8.927], [6.372, 8.214, 10.54], [7.316, 10.118, 12.958], [8.104, 3.951, 8.852], [0.556, 2.949, 8.843], [3.469, 4.04, 6.6], [1.097, 8.471, 12.248], [7.447, 10.14, 6.628], [8.301, 9.146, 13.865], [7.895, 2.66, 12.67], [3.327, 9.488, 13.302], [3.201, 2.463, 13.4], [5.818, 6.438, 16.322], [3.98, 4.497, 8.106], [5.157, 0.792, 7.459], [2.132, 5.101, 9.788], [7.794, 10.088, 11.404], [3.202, 1.142, 10.785], [7.414, 4.981, 6.564], [7.888, 8.839, 10.394], [8.907, 7.743, 10.951], [7.418, 5.655, 19.697], [2.193, -0.396, 19.434], [7.676, 0.734, 19.413], [9.033, 3.684, 16.262], [9.618, -0.363, 19.221], [8.064, 1.631, 17.634], [1.594, 10.106, 16.844], [7.688, 6.818, 18.001], [5.767, 7.311, 19.873], [9.276, 2.049, 20.009], [2.312, 8.997, 23.671], [0.571, 7.662, 18.124], [2.31, 2.313, 22.146], [4.668, 2.712, 15.92], [5.809, 7.562, 22.151], [9.131, 8.415, 18.357], [4.06, 6.158, 21.665], [5.831, 1.488, 19.796], [9.311, 8.993, 23.676], [7.559, 8.68, 21.859], [2.309, 0.937, 23.618], [9.307, 7.314, 20.05], [4.858, 6.591, 14.055], [4.062, -0.352, 23.243], [2.443, 8.655, 18.036], [9.38, 3.4, 18.385], [2.31, 6.187, 23.621], [0.56, 8.68, 21.856], [0.563, 6.16, 21.664], [6.024, 8.927, 15.911], [0.56, 3.43, 21.853], [5.81, 2.314, 22.146], [7.561, -0.354, 23.244], [2.308, 3.745, 23.672], [7.558, 6.16, 21.665], [3.661, 2.001, 17.601], [4.059, 0.909, 21.662], [7.56, 4.897, 23.244], [0.562, 0.908, 21.66], [9.31, 2.313, 22.145], [0.277, 4.796, 17.939], [5.811, 3.742, 23.675], [4.019, 4.438, 16.794], [4.06, 4.897, 23.246], [7.561, 0.909, 21.661], [6.654, 7.479, 14.615], [0.561, 4.896, 23.243], [9.311, 6.184, 23.618], [0.676, 0.909, 19.566], [4.06, 3.431, 21.858], [2.338, 7.338, 20.007], [9.31, 7.563, 22.15], [1.878, 5.425, 16.164], [4.063, 8.683, 21.854], [9.31, 0.933, 23.614], [2.374, 4.828, 19.324], [2.311, 7.563, 22.148], [3.927, 0.934, 19.325], [0.561, -0.352, 23.242], [9.339, 4.793, 19.924], [4.061, 5.892, 19.642], [0.575, 2.159, 18.004], [5.81, 8.991, 23.68], [7.223, 9.414, 18.698], [9.311, 3.743, 23.673], [2.36, 2.077, 20.047], [7.452, 5.173, 16.508], [8.795, 8.72, 16.416], [0.572, 6.075, 19.522], [5.811, 0.931, 23.613], [7.561, 3.431, 21.856], [5.807, 6.182, 23.621], [6.497, 3.576, 15.692], [9.574, 0.437, 15.349], [9.912, 6.427, 12.896], [7.515, 4.207, 18.277], [2.081, 3.824, 17.52], [1.133, 0.942, 15.546], [5.226, 5.174, 12.441], [1.785, 6.371, 13.832], [3.865, 7.018, 17.893], [0.146, 8.37, 14.637], [4.394, 9.64, 18.318], [5.874, 1.096, 15.602], [1.82, 3.149, 13.014], [3.955, 1.688, 12.136], [3.404, 8.432, 15.913], [3.601, 6.336, 15.772], [5.923, 9.44, 13.372], [4.49, 9.911, 14.888], [7.9, 2.019, 15.65], [5.62, 4.749, 19.848], [6.591, 3.564, 12.593], [0.445, 4.455, 14.43], [5.782, 8.164, 17.879]]}, "notes_on_the_results": {"known_limit": "Where our DFT code holds a lanthanide's 4f shell in the core, it uses pslibrary's PAW files with an added f projector. That projector was set by agreement with VASP, so a repeat in VASP isn't wholly independent. "}, "run_times": ["melt and quench of 2 cells with the learned potential PET-MAD, 64 runs (167 atoms): 2,367 to 5,759 s each on 4 vCPUs (AMD EPYC, Intel Xeon).", "r²SCAN relaxation in our DFT code, 127 runs (167 atoms): 127 to 958 s each on 16 vCPUs (AMD EPYC, Intel Xeon).", "HSE06 single point in our DFT code, 4 runs (167 atoms): 510 to 1,216 s each on 16 vCPUs (AMD EPYC, Intel Xeon)."]}